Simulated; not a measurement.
{"formula": "SiS2", "space_group": "I-42d", "property": "point defect", "of": {"defect": "As on Si's site"}, "method": {"name": "HSE06 supercell at one k-point, with the atoms held where r²SCAN left them after a search in PBEsol, and corrected for its size", "program": "VASP 6.6.1, with our DFT code for the band gap and the permittivities, and pydefect 0.10.1 for the correction", "known_error": "Twenty donors' levels were 0.13 eV from measured ones on average, but the eight deeper than 0.1 eV were 0.3 off and the worst 1.2."}, "notes": ["Charges from +1 to −3 were calculated, in a supercell of 48 atoms whose images lie 11.1 Å apart. There, at one mean-value k-point, away from Γ, VASP relaxed 15 defect structures with PBEsol, and then, with r²SCAN, the best at each charge that the defect held. A relaxation stops, often at its first step in the second functional, once it is predicted to gain under 4 meV more in the first or 8 meV in the second, and that gain is counted. One that runs out of steps may have up to 50 meV left. The size correction (after Kumagai and Oba) uses a static permittivity of 6.7 to 7.7 by axis.", "Only the nearest neighbours are listed, so longer bonds may be left out.", "The remaining notes are on the crystal's structure and ground state.", "The measured crystal that matches it was made under high pressure, and may be only metastable at normal pressure.", "A real form can lie above another if it is made at high pressure or temperature. DFT can also misrank two forms, as r²SCAN puts rutile above anatase, and hcp Co above bcc.", "The gap in r²SCAN is typically 20 to 30% too narrow, by our tests."], "caution": "Some of these results are doubtful; see the notes after them.", "values": {"host_band_gap_eV": 4.2, "stable_charges": [1, 0, -1], "transition_levels": [{"charges": "+1/0", "above_valence_band_eV": 2.03, "below_conduction_band_eV": 2.17}, {"charges": "0/-1", "above_valence_band_eV": 2.24, "below_conduction_band_eV": 1.96}]}, "structure": {"cell": {"a": 5.553, "c": 8.7}, "sites": [["Si", "4a", 0, 0, 0], ["S", "8d", 0.2177, 0.25, 0.125]], "relaxed_in": "r²SCAN", "starting_structure": "a measured one from the Crystallography Open Database"}, "ground_state": {"method": "r²SCAN", "program": "our DFT code", "energy_above_hull_meV_per_atom": 22, "magnetic_order": "none"}, "notes_on_the_results": {"notes": ["VASP then ran HSE06 on five of the defect's structures and on the perfect cell, with the atoms held. Those are the states that were stable in r²SCAN or might become so, and the hybrid hasn't tested any other charge. The valence-band top is the perfect cell's highest level, moved by r²SCAN's step from its k-point to the true top, and the gap of 4.2 eV is HSE06's by our DFT code.", "As the Fermi level rises through the gap, the defect's charge goes from +1 to 0, then −1. (+1/0) lies 2.03 eV above the valence-band top and 2.17 eV below the conduction-band bottom. (0/−1) lies 2.24 eV above the valence-band top and 1.96 eV below the conduction-band bottom.", "Counting from the valence-band top, the study from r²SCAN's energies, in the same gap, has (+1/0) at 1.93 eV; (0/−1) at 2.25 eV.", "At a charge of +1, it has 4 S at 2.21 Å, where Si had 4 S at 2.14 Å. At a charge of 0, with one unpaired electron and 67% of the atoms' spin on two S and one As, it has 4 S at 2.29 to 2.37 Å, where Si had 4 S at 2.14 Å. At a charge of −1, it has 4 S at 2.33 to 2.50 Å, where Si had 4 S at 2.14 Å, and lies 0.4 Å off the site.", "The charge 0 is stable by only 0.11 eV, which is within this method's error, so it may not be stable at all. HSE06 often makes so wide a gap too narrow, by a few tenths of an eV or, in the widest, by over 2 eV, so levels may lie further from one edge or both than is given, and one just inside the true gap may be missed.", "The remaining notes are on the crystal's structure and ground state.", "The crystal lies 22 meV per atom above another structure of this formula, one built by analogy with a form of GeS₂, in space group P2_1/c, whose strongest bonds, judged by their lengths, form layers."]}, "run_times": {"this_property": ["Our DFT code, r²SCAN single point (6 atoms, 75 k-points): 5 s on 4 vCPUs (AMD EPYC).", "Our DFT code, HSE06 single point with band energies (6 atoms, 75 k-points, bands at 2 k-points): 17 s on 16 vCPUs (AMD EPYC).", "Our DFT code, r²SCAN single point with band energies (6 atoms, 128 k-points, bands at 4 k-points): 5 s on 4 vCPUs (AMD EPYC).", "Our DFT code, r²SCAN DFPT Γ-point phonons, permittivity and Born charges with their ground state (6 atoms, 75 k-points, further k-points of its own for the field's response): 19 s on 4 vCPUs (AMD EPYC).", "pydefect, finite-size charge corrections, 20 runs: 2 to 3 s each on 4 vCPUs (Intel Xeon), summing to 42 s.", "Its runs, timed or not, include those on the perfect crystal, and the semilocal search for the defect's structures."]}}